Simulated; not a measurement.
{"formula": "CoMoO3(SeO3)·H2O", "space_group": "P-1", "property": "a calculation that gave no result", "of": {"calculation": "magnetocrystalline anisotropy", "settings": {"functional": "r2SCAN", "self-consistent": false}}, "method": {"name": "magnetocrystalline anisotropy, for the crystal as relaxed in r²SCAN+U (U = 2.3 eV on Co and 2.7 eV on Mo)", "program": "dft"}, "notes": ["The remaining notes are on the crystal's structure and ground state.", "In our tests on oxides, the gap in r²SCAN with a U missed measured ones by 0.5 eV on average, and was about as often too wide as too narrow.", "r²SCAN+U can choose the wrong magnetic order, or give one to a crystal that really has none."], "structure": {"cell": {"a": 4.973, "b": 6.622, "c": 8.876, "alpha": 91.04, "beta": 97.75, "gamma": 110.07}, "sites": [["Co", "1a", 0, 0, 0], ["Co", "1h", 0.5, 0.5, 0.5], ["Mo", "2i", 0.2056, 0.9052, 0.6056], ["H", "2i", 0.3839, 0.3644, 0.1365], ["H", "2i", 0.4624, 0.7411, 0.9809], ["Se", "2i", 0.1405, 0.6885, 0.2415], ["O", "2i", 0.1459, 0.9583, 0.7864], ["O", "2i", 0.1636, 0.1897, 0.5103], ["O", "2i", 0.2153, 0.7839, 0.0735], ["O", "2i", 0.2687, 0.6619, 0.6048], ["O", "2i", 0.3341, 0.5261, 0.2776], ["O", "2i", 0.3677, 0.9145, 0.3712], ["O", "2i", 0.3571, 0.256, 0.0541]], "relaxed_in": "r²SCAN+U (U = 2.3 eV on Co and 2.7 eV on Mo)", "starting_structure": "a measured one from the Crystallography Open Database"}, "ground_state": {"method": "r²SCAN+U", "program": "dft", "energy_above_hull_meV_per_atom": 0, "magnetic_order": "antiferromagnetic"}, "notes_on_the_results": {"notes": ["The anisotropy is not settled, since the spins' response to spin–orbit coupling comes out unstable. An unstable response may be the method's fault, or the calculated collinear order may be no minimum."]}, "run_times": {"this_calculation": ["r²SCAN single point with force-theorem magnetic anisotropy, stopped by an error, 3 runs (48 atoms, 20 k-points, spin-polarised): 1.7 to 3.4 min each on 16 vCPUs (AMD EPYC), summing to 7.2 min."]}}